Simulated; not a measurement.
{"formula": "B0.933Ga0.067P", "space_group": "P6_3mc", "property": "random alloy", "of": {"alloy": "B1-xGaxP", "x": 0.067}, "method": {"name": "r²SCAN on a special quasirandom cell of 120 atoms, at 0 K and without the entropy of mixing; the gap is HSE06's without spin–orbit coupling, self-consistent on one k-point, plus what a dense mesh adds in the end members, and with degenerate band edges averaged", "program": "The DFT code, and icet 4.0 for the arrangement", "known_error": "In our tests on 14 alloys of tetrahedral semiconductors, the gap (with spin–orbit coupling, where that was calculated) was on average 0.2 eV narrower than the measured one (mostly at low temperature)."}, "notes": ["In our tests two codes' mixing energies differed by up to 1.3 meV per atom, which here would be 0.04 eV in the interaction parameter.", "The cell holds only 4 Ga atoms, so it is a rough stand-in for a random alloy, above all for the bowing.", "The distances are means over each shared site's 4 nearest atoms."], "values": {"band_gap_eV": 1.73, "band_gap_with_spin_orbit_eV": 1.73, "gap_type": "indirect", "valence_top_at": "Γ", "conduction_bottom_at": "K", "least_direct_gap_at_the_points_calculated_eV": 4.17, "gaps_to_the_conduction_edge_at_other_points_eV": {"M": 1.85}, "bowing_at_this_x_eV": 0.85, "end_members_gaps_in_this_structure_eV": {"BP": 1.7, "GaP": 2.17}, "mixing_energy_meV_per_atom": 58.9, "interaction_parameter_eV_per_shared_site": 1.893, "formation_energy_eV_per_atom": -0.415, "density_g_per_cm3": 3.12, "volume_Å3_per_atom": 12.16, "volume_above_vegards_law_percent": 0.1, "mean_nearest_neighbour_distances_Å": {"B–P": 1.98, "Ga–P": 2.22}}, "structure": {"cell": {"a": 3.235, "c": 5.37}, "sites": [[{"B": 0.933, "Ga": 0.067}, "2b", "1/3", "2/3", 0], ["P", "2b", "1/3", "2/3", 0.374]], "relaxed_in": "r²SCAN", "starting_structure": "one between the relaxed BP and GaP, both begun in the structure of BP, which is a calculated one from the Materials Project"}, "ground_state": {"method": "r²SCAN", "program": "dft", "energy_above_hull_meV_per_atom": 72}, "notes_on_the_results": {"notes": ["The bowing is of the gap from Γ to K, which is 1.70 eV in BP and 2.86 in GaP.", "Among measured and predicted phases the hull is of BP (F-43m) and GaP (F-43m), and lies 13 meV per atom below the end members in this structure, from which the mixing energy is taken.", "The structure is the supercell's average, in BP's symmetry, and the atoms lie up to 0.33 Å from its sites. A learned potential took the relaxation's first steps, and DFT finished it.", "The formation energy is relative to α-rhombohedral B, α-Ga and black P (measured enthalpies usually start from red P or else from white P, which lies higher)."]}, "run_times": {"this_property": ["r²SCAN single point, 2 runs (4 atoms): 3 s (245 k-points, spin-polarised) and 4 s (1,008 k-points) on 4 vCPUs.", "r²SCAN relaxation (4 atoms, 245 k-points, 5 steps): 4 s on 4 vCPUs (Intel Xeon 6975P-C).", "r²SCAN single point with band energies, 2 runs (4 atoms, 245 k-points): 4 s (bands at 12 k-points) and 7 s (bands at 126 k-points) on 4 vCPUs (Intel Xeon).", "The learned potential PET-MAD, first guess at the structure, which DFT may not use (4 atoms): 11 s on 4 vCPUs (AMD EPYC).", "r²SCAN single point, 4 runs (4 atoms): from 3 s to 11 s (both of those: 240 k-points) on 4 vCPUs, summing to 24 s.", "r²SCAN relaxation (4 atoms, 144 k-points, 4 steps): 7 s on 4 vCPUs (Intel Xeon).", "r²SCAN relaxation (120 atoms, 2×2×2 k-mesh, 5 steps): 38 s on 16 vCPUs (Intel Xeon).", "r²SCAN single point with band energies, 5 runs (4 atoms): from 4 s (30 k-points, bands at 4 k-points) to 6 s (144 k-points, bands at 18 k-points) on 4 vCPUs (Intel Xeon), summing to 26 s.", "r²SCAN single point with band energies (120 atoms, 1 k-point, bands at 4 k-points): 23 s on 16 vCPUs (Intel Xeon).", "The learned potential PET-MAD, relaxations of the shaken end members, with the choice of their supercell (120 atoms): 63 s on 4 vCPUs (AMD EPYC).", "HSE06 single point with band energies, 4 runs (4 atoms, bands at 4 k-points): from 6 s (30 k-points) to 22 s (144 k-points) on 16 vCPUs (Intel Xeon), summing to 48 s.", "icet and the learned potential PET-MAD, search for a special quasirandom structure, and its relaxation to start DFT from (120 atoms): 29 s on 4 vCPUs (AMD EPYC).", "r²SCAN+SOC single point with band energies, 2 runs (4 atoms, 30 k-points, bands at 4 k-points): 6 to 11 s each on 4 vCPUs (Intel Xeon).", "HSE06 single point with unfolded bands (120 atoms, 1 k-point, bands at 3 k-points): 11 min on 16 vCPUs (Intel Xeon).", "Together these used 3.6 vCPU-hours.", "Its runs, timed or not, include those on its pure end members."]}}